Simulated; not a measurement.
{"formula": "Sc3NiIr", "space_group": "Pmmn", "property": "relaxed structure and formation energy", "method": {"name": "r²SCAN", "program": "dft", "known_error": "On alloys and other crystals with few anions or none in our tests, it missed measured formation enthalpies by 0.05 eV per atom and volumes by 1.5% on average. Its competing phases and elements may have used any of our builds. Put on one zero, their energies agreed within 0.13 meV per atom in nine of ten, but about one magnetic run in fifty ended in another state."}, "notes": ["A learned potential took the relaxation's first steps, and DFT finished it. No distortion of lower symmetry was looked for, except any that an order of spins or orbitals brings, so the crystal may be unstable against one.", "The values with spin–orbit coupling rest on a further run, with no atom moved. All the others leave it out.", "The hull is built from a list of measured and predicted phases of these elements, in the same method. Most of those were relaxed by a learned potential and then loosely by DFT, which in a few left the potential's cell as it was.", "In our tests the cohesive energies of 22 transition metals missed by 0.4 eV per atom on average, and a compound carries its elements' errors in proportion.", "The states at the Fermi level are averaged over about 0.1 eV.", "A label such as Sc1 counts that element's sites, in the structure's order.", "The formation energy is relative to hcp Sc (ferromagnetic in r²SCAN, unlike the real metal; the moments lower that metal by about 40 meV per Sc atom), ferromagnetic fcc Ni and fcc Ir.", "Our list of phases has no other structure of this formula, so none was compared."], "values": {"formation_energy_eV_per_atom": -0.627, "energy_above_hull_meV_per_atom": 82, "cohesive_energy_eV_per_atom": 5.4, "band_gap_eV": 0.0, "states_at_fermi_level_per_eV_per_atom": 0.95, "unenhanced_sommerfeld_coefficient_mJ_per_K2_per_mol_of_atoms": 2.24, "density_g_per_cm3": 6.96, "volume_Å3_per_atom": 18.41, "magnetic_order": "none", "formation_energy_with_spin_orbit_eV_per_atom": -0.625, "band_gap_with_spin_orbit_eV": 0.0, "states_at_fermi_level_with_spin_orbit_per_eV_per_atom": 0.93, "dimensions_of_bonding": 3, "is_polar": false, "nearest_neighbours_Å": {"Ni–Ir": 2.45, "Sc–Ni": 2.6}, "neighbours": {"Sc1": "2 Ni at 2.60 Å, 2 Ir at 2.69 Å and 8 Sc (4 at 3.14, 2 at 3.17 and 2 at 3.22 Å)", "Sc2": "3 Ni (1 at 2.75 and 2 at 2.97 Å), 3 Ir (1 at 2.79 and 2 at 2.89 Å) and 9 Sc at 3.14 to 3.63 Å", "Ni": "1 Ir at 2.45 Å and 8 Sc (2 at 2.60, 2 at 2.75 and 4 at 2.97 Å)", "Ir": "1 Ni at 2.45 Å and 8 Sc (2 at 2.69, 2 at 2.79 and 4 at 2.89 Å)"}, "lowest_mixture_of_other_formulas": [{"formula": "Sc11Ir4", "space_group": "Fm-3m", "share_of_atoms": 0.429, "formation_energy_eV_per_atom": -0.746, "structure_is_from": "the Materials Project"}, {"formula": "Sc2NiIr", "space_group": "Fm-3m", "share_of_atoms": 0.343, "formation_energy_eV_per_atom": -0.826, "structure_is_from": "the Materials Project"}, {"formula": "ScNi", "space_group": "Pm-3m", "share_of_atoms": 0.229, "formation_energy_eV_per_atom": -0.466, "structure_is_from": "the Materials Project"}], "energy_above_that_mixture_meV_per_atom": 82}, "structure": {"origin_choice": 2, "cell": {"a": 4.281, "b": 7.735, "c": 5.56}, "sites": [["Sc", "2a", 0.25, 0.25, 0.2492], ["Sc", "4e", 0.25, 0.0463, 0.7443], ["Ni", "2b", 0.25, 0.75, 0.0174], ["Ir", "2b", 0.25, 0.75, 0.4584]], "relaxed_in": "r²SCAN", "before_relaxation": {"source": "a calculated one from the Alexandria database", "space_group": "Pmmn", "origin_choice": 2, "cell": {"a": 4.3, "b": 7.779, "c": 5.587}, "sites": [["Sc", "2a", 0.25, 0.25, 0.2458], ["Sc", "4e", 0.25, 0.0474, 0.7429], ["Ni", "2b", 0.25, 0.75, 0.0192], ["Ir", "2b", 0.25, 0.75, 0.4645]]}}, "notes_on_the_results": {"notes": ["No lower state came from starting with parallel or opposed spins."]}, "run_times": {"relaxation_and_ground_state": ["The learned potential PET-OMat, first guess at the structure, which DFT may not use (10 atoms): 9 s on 4 vCPUs (Intel Xeon).", "r²SCAN single point, 18 runs (10 atoms): from 14 s (192 k-points, light settings) to 94 s (180 k-points, spin-polarised, light settings) on 4 vCPUs (Intel Xeon), summing to 12 min.", "r²SCAN single point, 4 runs (spin-polarised, light settings): from 11 s (10 atoms, 180 k-points) to 43 s (20 atoms, 96 k-points) on 16 vCPUs, summing to 95 s.", "r²SCAN relaxation (10 atoms, 210 k-points, 5 steps): 13 s on 16 vCPUs (Intel Xeon).", "r²SCAN single point with band energies (10 atoms, 315 k-points, bands at 212 k-points): 21 s on 16 vCPUs (Intel Xeon).", "r²SCAN single point with density of states (10 atoms, 108 k-points, 864-point k-mesh for the density of states): 10 s on 16 vCPUs (Intel Xeon).", "r²SCAN+SOC single point with density of states (10 atoms, 108 k-points, 864-point k-mesh for the density of states): 36 s on 16 vCPUs (Intel Xeon).", "Together these used 95 vCPU-minutes."]}}